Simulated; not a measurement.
{"film": "Ir", "face": "Ir(211)", "precursor": "Ir(CH2CHCHCH2)Cp", "co_reactants": ["HCOOH"], "abbreviations": {"CpH": "cyclopentadiene, C5H6", "Cp": "cyclopentadienyl, C5H5"}, "about": "A calculated cycle of thermal atomic layer deposition (ALD), in growth on one face of the film itself, so it says nothing of nucleation on another material. Its values are calculated, and use a measurement only where they say so. The precursor and the process may never have been tried, and volatility wasn't calculated. * marks an adsorbed species, (g) a gas and (s) a solid. Formulas show which atoms are joined, and no multiple bonds.", "caveat": "In rev-vdW-DF2's tests of this slab with Cl, CO and an adatom, a finer k-mesh than the energies' moved an energy of adsorption by up to 0.008 eV (0.4%), a wider cell (where the site was the same) by 0.009 eV (0.5%), and more held layers by 0.02 eV (1.2%), where the percentages are of those energies' mean size.", "series": ["Thermal ALD on Ir(211) with HCOOH, in which the metal's precursor changes", "Thermal ALD on Ir(211) from Ir(CH2CHCHCH2)Cp, in which the co-reactant changes", "Thermal ALD from Ir(CH2CHCHCH2)Cp and HCOOH, in which the film or its face changes"], "conditions": "Ir(CH2CHCHCH2)Cp at 10 Pa for 2 s, then HCOOH at 100 Pa for 10 s, each followed by 5 s in vacuum.", "method": {"slab": "The slab was cut from the crystal at rev-vdW-DF2's lattice (a = 3.859 Å), and is 8.5 Å thick, with its lowest 50% of atoms held. It has (111) terraces three atoms wide, between (100) steps.", "dft": "Plane-wave PAW DFT in our DFT code. Each adsorbed fragment and each step was calculated alone on a slab about 11 to 14 Å wide. Learned potentials proposed poses and paths, and rev-vdW-DF2 gave the structures and the adsorbates' harmonic vibrations. r²SCAN+rVV10, optB88-vdW and RPBE are single points on those. optB88-vdW is close kin to rev-vdW-DF2, so their agreement shows little. RPBE has no dispersion, and can leave a molecule unbound on those structures, which acts as a false barrier to its landing, so its kinetics means little for bulky precursors.", "network": "The steps were listed by rule: the loss of each ligand, the scissions of small fragments, chosen transfers of H and of ligands, and the ways to volatile products. A step outside that list may be faster. A metal complex or silane that any of our cycles doses is taken only in the pose in which it lands, even where a step makes it on the face. Some have a form that is lower by 0.2 to about 2 eV, so such a step can be far too slow. A larger ligand breaks down only by the one or two routes that a rough search with the learned potential PET-MAD found easiest, and takes H in one order. That choice matters: for one Ru precursor, adding other cycles' carbon fragments cut the growth 7 to 600 times, and the precursor's own deposition thousands of times.", "rates": "Harmonic transition-state theory, on the adsorbates' own modes less a saddle's lowest, with those under 50 cm⁻¹ raised to that, and ideal gases with their full entropy. There's no tunnelling, and equivalent paths count once. Diffusion and a molecule's landing in its adsorbed state are assumed to have no barrier. An atom joins or leaves a solid, with no barrier, as a bare adatom. On a flat face a lone one usually lies well above the solid, so the last ligand may leave more easily at a real step or island. A metal atom can also do so with one of the face's O, as at a kink, and in a further run with one halogen. Either can give etching, which may or may not be real. Where DFT's layers of a compound film's own elements, or of Al or Zn, gather into islands, atoms also pass straight between those and the solids, which can speed etching as well as growth, though a step's values are a lone adatom's. Other atoms first have to leave theirs.", "simulation": "Our own mean-field rate equations, with 15 sites a nm² and nothing fitted to measurements, ran from the clean face for up to 100 cycles. Residues can go on building up for thousands, so even a growth that isn't marked as still changing may later fall, or stop. By-products never return, one with a metal, Si or B but no C or H leaves no faster than its vapour pressure in that functional allows (where it isn't also a reactant, and the calculated solids and 100 Pa of O2 can make it up; RPBE's is often many powers of ten above the others', and can give false etching), and the face keeps its structure. In a cycle, residues stay on top and block the face, and a solid that their chemical potentials favour is only noted. The precursor was also run by itself, on the steps that all its cycles on this face share, and once more with its metal's carbides, nitrides, oxides and phosphides free to grow and one atomic layer of the film within reach. Any carbon of its own can also become graphite, with no barrier, in a third such run, and in no other. In those three its own O, and its N except on a nitride, are crowded as its other fragments are. No other solid has a surface of its own, so the model can miss the growth of an oxide that ends a real window. The cycles ended sooner only where they repeated exactly, or were very slow to integrate. Any others are marked as still changing if their deposit varied by over 5% plus 0.005 atoms a nm² in the last 30, unless they swing. A swing's mean can depend on the time steps. Bare foreign adatoms that are under 1e-20 a site name no solid, unless the face also holds islands of them, or bare carbon chains.", "crowding": "A fragment's binding weakens as in DFT's layers of it, or of one with the same two or more atoms other than H, and steeply beyond the densest, which a small cell can make too sharp for a large ligand. Any other, and NH3, is raised by the layer's spreading pressure times its van der Waals footprint, and if it's volatile by at most its binding. Any attraction in DFT's layers is left out, unless single atoms gather into islands. A gas with a calculated vapour pressure counts as volatile above 1e-4 Pa, a sharp switch that can itself start or stop the growth. Only this cycle's own layers lend their curves, so another cycle on this face may crowd the same fragment differently. A molecule that may lie on top of the layer takes almost no room, so one that evaporates slowly can pile up past a layer. A metal complex's saddle is raised as its reactants are, and any other by the mean of its two sides. There are no hydrogen bonds between unlike species, so NH3 and H2O are hindered too much. In 5678 of our rev-vdW-DF2 calculations of a fragment or a saddle in a layer of another, made after this rule was chosen, the mean rise was 0.52 eV, and 0.80 eV by this rule, whose mean error was 0.50 eV (77% of the rises' mean size). 40% of those layers were of O, CO, Cl or F, and 75% on pure metals. A full layer can jam, since a step's products need their whole size in it, which can give a false lack of growth. Growth can be very sensitive to those sizes: making one residue 7% smaller cut one cycle's a hundredfold, and giving fragments that differ only in H their own sizes, in place of one, moved some onsets by over 200 K, in several functionals alike. The model also assumes that H crowds only H, that bare metal atoms crowd only each other, that a co-reactant's own O, N, halogen, Si, B, Al or Zn species crowd only each other (but for O beside a halide or oxide precursor), and that all the rest crowd each other. In DFT's layers those groups do crowd each other. The assumption stands in for a real layer's defects and for reactions on top of it, so the groups' amounts can add up to more than a real face holds. One further run has a single group. Where a layer was calculated in two cells, and its lone fragment binds more strongly in the wider one than in the narrower, that gain is left out, as is any smaller repulsion."}, "checks_against_measurements": ["This model missed our pass mark against published processes (70% of each outcome right, and temperatures within 50 K, better than guessing their median and 75% in order). So did an earlier version, whose cases guided its changes. It ran at its own doses, on flat faces, and is fitted to no case, but wasn't built blind to any. Growth counted, self-limited or not, at any temperature that the paper tried, unless one foreign solid stayed favoured. The figures are rev-vdW-DF2's. Its new cases are too few for a pass. Of 6 processes that grew the metal, it grew it in 3, but all of those are just old cases with one more dose. In 6 that grew an oxide or a nitride, it grew no metal, but nothing else either. For 7 precursors, its temperatures of decomposition were a mean 219 K from the published ones (42% of the absolute temperature; +162 K with its sign), or 120 K (23%; +40 K) if their carbon can become graphite, against 85 K for guessing their median. Many of the published ones are only upper bounds, and one is disputed. On the old cases, which are no test of the changes, it grew the metal in 19 of the 24 that did (RPBE in 4, and rev-vdW-DF2 in 2 if every adsorbate crowds every other), and wrongly in 3 of the 11 that didn't. It was off by 78 K (16%; +58 K) in 18 lowest reported temperatures of growth, against 47 K for guessing, and by 267 K (50%; +255 K) in 8 of decomposition, or 126 K (24%; +37 K) with graphite, against 86 K. Temperatures outside 50 to 650 °C count as those ends, and without graphite 9 of the 15 precursors didn't decompose below 650 °C. Most of the processes that grew the metal burn the ligands of Ru, Rh or Ir, and none confirms the model's growth from a chloride, or of a silicide or an aluminide.", "Against the tabulated enthalpies of 26 whole reactions of 12 precursors (halides, carbonyls and RuO₄), for each molecule of precursor, the mean absolute error was 1.57 eV (47% of the mean size) in rev-vdW-DF2, 1.59 (47%) in r²SCAN+rVV10, 1.94 (57%) in optB88-vdW and 1.76 (52%) in RPBE. Every one was too far uphill in every method, so the methods' spread doesn't show this error. VASP repeated three of them in all but RPBE, and was a further 0.05 to 0.36 eV uphill (2% to 13% of the error). In rev-vdW-DF2, 93 differences between them of over 0.3 eV (5.1 on average) were 15% off, and 95% had the right sign. So rev-vdW-DF2 missed our pass mark (0.5 eV and 15%). For 3 that burn two precursors' ligands, the mean absolute error was 5.53 eV (8.9% of the mean size) in rev-vdW-DF2, 4.46 (7.1%) in r²SCAN+rVV10, 5.67 (9.1%) in optB88-vdW and 4.88 (7.8%) in RPBE. So rev-vdW-DF2 missed our pass mark (the same).", "Against 15 barriers of small molecules on Ru, Rh, Ir and NiAl, derived from measurements (three are those of functionals that match molecular beams, one of them RPBE), the mean absolute error was 0.41 eV (46% of the mean size) in rev-vdW-DF2, 0.50 (55%) in r²SCAN+rVV10, 0.35 (39%) in optB88-vdW and 0.16 (18%) in RPBE. On average rev-vdW-DF2 put the 7 from the gas 0.56 eV (77%) too low, the 5 splittings on the surface 0.29 eV (31%) too low and the 3 recombinations 0.28 eV (22%) too high. In rev-vdW-DF2, 29 differences between them of over 0.2 eV (0.87 on average) were 58% off, and 86% had the right sign. So rev-vdW-DF2 missed our pass mark (0.2 eV and 25%, with differences under 50% off and 85% right in sign). RPBE met it. Trends between faces are barely tested. No measured case had a halogen, a precursor or a large ligand, or was on Mo or a silicide.", "Against 9 binding energies of H, O and small molecules on Ru, Rh and Ir, derived from measurements, the mean absolute error was 0.33 eV (29% of the mean size) in rev-vdW-DF2, 0.49 (43%) in r²SCAN+rVV10, 0.33 (29%) in optB88-vdW and 0.29 (25%) in RPBE. In rev-vdW-DF2, all of them were too strong. RPBE's error is mostly that of NH₃ and two alkanes, which it binds too weakly or not at all. In rev-vdW-DF2, 7 differences between them of over 0.2 eV (0.61 on average) were 25% off, and 100% had the right sign. So rev-vdW-DF2 missed our pass mark (0.2 eV and 25%, with differences under 50% off and 85% right in sign). Trends between faces are barely tested. No measured case had a halogen, a precursor or a large ligand, or was on Mo or a compound."], "this_network": {"fragments": 77, "steps": {"with a saddle": 111, "with no saddle on their lowest proposed path": 2}, "layers": 14}, "how_steps_are_given": "Each functional's list is the reaction energy and the barrier (electronic, in eV), and log10 of the rate constant per second at 200, 300 and 400 °C. All are for the bare face, and count from reactants that lie apart, so crowding changes them. A rate is the constant times each reactant's coverage, and a landing's is for one site at its dose's pressure. The bonds and the prefactor are rev-vdW-DF2's, and the prefactor goes with the electronic barrier at 300 °C. The lists of fastest steps rank only scissions, chosen transfers and desorption, and not additions or most other reverse steps, which may be faster.", "cycle": {"simulation": "rev-vdW-DF2's at 400 °C", "outcome": "self-limited growth, with solid C favoured", "its mean cycle's balance for each Ir atom, to two figures, without traces but with side reactions, which an endless supply of gas can make huge": "Ir(CH2CHCHCH2)Cp(g) + 1800 HCOOH(g) → Ir(s) + 0.31 CpH(g) + 0.45 CH2CHCHCH2(g) + 0.47 CH2CHCCH(g) + 1000 CO2(g) + 0.27 C2H2(g) + 760 CO(g) + 1000 H2(g) + 750 H2O(g)", "doubt": "For its gases to leave at 400 °C, the model's crowding has to weaken their binding: CH2CHCCH's by at least 1.4 eV. On a real face they may stay, or react in another way.", "route": "One closed route along that cycle's net flows, for one unit of Ir. Others run beside it, so its net reaction needn't be the balance.", "net": {"reaction": "Ir(CH2CHCHCH2)Cp(g) + 18 HCOOH(g) → Ir(s) + 27 CO(g) + 29/2 H2(g) + 9 H2O(g)", "electronic energy, and free energy at 200, 300 and 400 °C with each gas at 1 bar, in eV": {"rev-vdW-DF2": [27.47, 1.71, -2.74, -7.2], "r²SCAN+rVV10": [29.69, 3.93, -0.52, -4.98], "optB88-vdW": [25.35, -0.41, -4.86, -9.32], "RPBE": [22.73, -3.04, -7.48, -11.94]}, "agreement": "The functionals agree on the sign at 300 °C, where they differ by up to 6.96 eV, or 178% of its mean size.", "by_other_methods": {"about": "Enthalpy at 298 K, partly from measurement. The gases and the solid's free atoms are in each method, in Gaussians, with rev-vdW-DF2's vibrations. The atoms condense by their elements' measured enthalpies of sublimation (CRC Handbook, 2000), and a compound forms from its elements in rev-vdW-DF2. It has no spin–orbit coupling, whose lowering of a heavy atom would put deposition further downhill. No rate or simulation uses it. Against the tabulated enthalpies of 12 reductions of gaseous halides and oxides by H₂, the mean absolute error was 0.46 eV (20% of the mean size) in ωB97M-V, 0.55 (23%) in ωB97M(2) and 0.35 (15%) in CCSD(T). So ωB97M-V missed our pass mark (0.5 eV and 15%). On the 26 reactions by which the slabs' methods were checked, the mean absolute error was 0.72 eV (21% of the mean size) in ωB97M-V, 0.85 (25%) in ωB97M(2) and 0.32 (9.4%) in CCSD(T). On the 3 that burn ligands, the mean absolute error was 1.68 eV (2.7% of the mean size) in ωB97M-V, 1.68 (2.7%) in ωB97M(2) and 0.32 (2.1%) in CCSD(T) (on the 1 that gave a value). No scored case had Rh or Ir.", "enthalpy_at_25_°C_eV": {"CCSD(T)": 13.68, "ωB97M-V": 15.79, "ωB97M(2)": 15.57}}}, "doses": [{"dose": "Ir(CH2CHCHCH2)Cp", "sum": "Ir(CH2CHCHCH2)Cp(g) → Ir(s) + CCHCHCC* + 4/3 CCHC* + 23/6 H2(g)", "steps": [{"step": "Ir(CH2CHCHCH2)Cp(g) → Ir(CH2CHCHCH2)(Cp)*", "rev-vdW-DF2": [-4.46, 0.0, 3.7, 3.6, 3.6], "r²SCAN+rVV10": [-5.11, 0.0, 3.7, 3.6, 3.6], "optB88-vdW": [-4.29, 0.0, 3.7, 3.6, 3.6], "RPBE": [-1.84, 0.0, 3.7, 3.6, 3.6]}, {"step": "Ir(CH2CHCHCH2)(Cp)* → Ir(CH2CHCCH2)(Cp)* + H*", "note": "Its top is the highest of several saddles.", "rev-vdW-DF2": [-1.29, 0.28, 11.7, 12.0, 12.3], "r²SCAN+rVV10": [-1.39, 0.33, 11.2, 11.7, 12.0], "optB88-vdW": [-1.24, 0.25, 12.1, 12.4, 12.6], "RPBE": [-1.4, 0.28, 11.7, 12.1, 12.4], "bonds_at_the_saddle": "C–H 1.46 Å", "log10_prefactor": 14.6}, {"step": "Ir(CH2CHCCH2)(Cp)* → Ir(Cp)* + CH2CHCCH2*", "rev-vdW-DF2": [-0.36, 0.41, 9.6, 10.3, 10.9], "r²SCAN+rVV10": [-0.38, 0.44, 9.3, 10.1, 10.7], "optB88-vdW": [-0.37, 0.31, 10.6, 11.2, 11.6], "RPBE": [-0.49, 0.23, 11.5, 11.9, 12.2], "bonds_at_the_saddle": "Ir–C 3.04 Å", "log10_prefactor": 14.0}, {"step": "Ir(Cp)* → Ir* + (Cp)*", "note": "Its lowest proposed path only rose, with no saddle, so the barrier is a lower bound for that path.", "rev-vdW-DF2": [-0.03, 0.61, 6.9, 8.0, 8.7], "r²SCAN+rVV10": [-0.06, 0.65, 6.4, 7.6, 8.4], "optB88-vdW": [-0.01, 0.54, 7.6, 8.5, 9.2], "RPBE": [0.07, 0.66, 6.3, 7.5, 8.3], "log10_prefactor": 13.3}, {"step": "(Cp)* → cyclo[CCHCHCHCH]* + H*", "rev-vdW-DF2": [0.11, 1.16, 2.7, 4.6, 6.0], "r²SCAN+rVV10": [-0.1, 1.06, 3.8, 5.5, 6.7], "optB88-vdW": [0.25, 1.3, 1.2, 3.4, 4.9], "RPBE": [0.51, 1.56, -1.6, 1.1, 3.0], "bonds_at_the_saddle": "C–H 1.48 Å", "log10_prefactor": 14.8}, {"step": "cyclo[CCHCHCHCH]* → CHCHCHCHC*", "rev-vdW-DF2": [-0.24, 1.07, 1.9, 3.9, 5.2], "r²SCAN+rVV10": [-0.19, 1.06, 2.0, 4.0, 5.3], "optB88-vdW": [-0.29, 1.13, 1.3, 3.3, 4.8], "RPBE": [-0.46, 1.06, 2.0, 4.0, 5.3], "bonds_at_the_saddle": "C–C 2.01 Å", "log10_prefactor": 13.3}, {"step": "CHCHCHCHC* → CCHCHCHC* + H*", "rev-vdW-DF2": [-0.28, 0.38, 10.7, 11.3, 11.7], "r²SCAN+rVV10": [-0.33, 0.32, 11.4, 11.9, 12.2], "optB88-vdW": [-0.19, 0.41, 10.4, 11.0, 11.4], "RPBE": [-0.08, 0.38, 10.7, 11.3, 11.7], "bonds_at_the_saddle": "C–H 1.38 Å", "log10_prefactor": 14.6}, {"step": "CCHCHCHC* → CCHCHCC* + H*", "rev-vdW-DF2": [-0.01, 0.83, 5.9, 7.2, 8.1], "r²SCAN+rVV10": [-0.2, 0.75, 6.8, 7.9, 8.8], "optB88-vdW": [0.1, 0.96, 4.5, 6.0, 7.1], "RPBE": [-0.12, 0.91, 5.0, 6.5, 7.5], "bonds_at_the_saddle": "C–H 1.61 Å", "log10_prefactor": 14.5}, {"step": "CH2CHCCH2* → CH2CHCCH* + H*", "rev-vdW-DF2": [-0.49, 0.51, 8.9, 9.6, 10.1], "r²SCAN+rVV10": [-0.66, 0.41, 10.0, 10.5, 10.8], "optB88-vdW": [-0.32, 0.68, 7.1, 8.1, 8.8], "RPBE": [-0.2, 0.81, 5.7, 7.0, 7.9], "bonds_at_the_saddle": "C–H 1.40 Å", "log10_prefactor": 14.1}, {"step": "CH2CHCCH* → CHCHCCH* + H*", "rev-vdW-DF2": [-0.2, 0.67, 7.1, 8.2, 8.9], "r²SCAN+rVV10": [-0.32, 0.63, 7.5, 8.5, 9.2], "optB88-vdW": [-0.12, 0.74, 6.4, 7.6, 8.4], "RPBE": [-0.05, 0.67, 7.1, 8.2, 8.9], "bonds_at_the_saddle": "C–H 1.50 Å", "log10_prefactor": 14.1}, {"step": "CHCHCCH* → CHCCHC* + H*", "rev-vdW-DF2": [-0.02, 0.71, 7.3, 8.4, 9.2], "r²SCAN+rVV10": [-0.07, 0.73, 7.1, 8.2, 9.0], "optB88-vdW": [0.02, 0.75, 6.8, 8.0, 8.9], "RPBE": [-0.08, 0.64, 8.0, 8.9, 9.6], "bonds_at_the_saddle": "C–H 1.57 Å", "log10_prefactor": 14.6}, {"step": "CHCCHC* → CCHCC* + H*", "rev-vdW-DF2": [0.13, 1.07, 3.2, 5.0, 6.3], "r²SCAN+rVV10": [0.03, 1.06, 3.3, 5.1, 6.4], "optB88-vdW": [0.19, 1.13, 2.6, 4.5, 5.9], "RPBE": [0.18, 1.13, 2.6, 4.5, 5.9], "bonds_at_the_saddle": "C–H 1.50 Å", "log10_prefactor": 14.5}, {"step": "CCHCC* → CCHC* + C*", "rev-vdW-DF2": [-0.36, 1.52, -2.8, 0.0, 1.9], "r²SCAN+rVV10": [-0.5, 1.54, -3.0, -0.2, 1.8], "optB88-vdW": [-0.38, 1.52, -2.8, 0.0, 1.9], "RPBE": [-0.4, 1.48, -2.4, 0.3, 2.2], "bonds_at_the_saddle": "C–C 2.15 Å", "log10_prefactor": 13.3}, {"step": "2 C* → C2*", "times": "1/3", "rev-vdW-DF2": [-0.08, 1.4, -1.5, 1.1, 2.9], "r²SCAN+rVV10": [0.02, 1.51, -2.7, 0.1, 2.1], "optB88-vdW": [-0.02, 1.4, -1.5, 1.1, 2.9], "RPBE": [0.0, 1.43, -1.9, 0.8, 2.6], "bonds_at_the_saddle": "C–C 2.25 Å", "log10_prefactor": 13.4}, {"step": "C2* + H* → CHC*", "times": "1/3", "rev-vdW-DF2": [-0.2, 0.87, 3.8, 5.4, 6.6], "r²SCAN+rVV10": [-0.09, 0.95, 2.9, 4.7, 6.0], "optB88-vdW": [-0.26, 0.87, 3.8, 5.4, 6.6], "RPBE": [-0.26, 0.87, 3.8, 5.4, 6.6], "bonds_at_the_saddle": "C–H 1.53 Å", "log10_prefactor": 13.1}, {"step": "CHC* + C* → CCHC*", "times": "1/3", "rev-vdW-DF2": [0.47, 1.7, -4.7, -1.5, 0.7], "r²SCAN+rVV10": [0.55, 1.86, -6.4, -3.0, -0.5], "optB88-vdW": [0.41, 1.6, -3.6, -0.6, 1.5], "RPBE": [0.46, 1.62, -3.8, -0.8, 1.3], "bonds_at_the_saddle": "C–C 2.23 Å", "log10_prefactor": 13.4}, {"step": "2 H* → H2*, with no saddle by assumption", "times": "23/6", "note": "Many starts of H2* fell apart as they relaxed on the learned potential PET-MAD, so the simulation lets it split and rejoin with no saddle, beside any path that has one. DFT didn't test that.", "reaction_energy_eV": {"rev-vdW-DF2": 1.48, "r²SCAN+rVV10": 1.76, "optB88-vdW": 1.35, "RPBE": 1.31}}, {"step": "H2* → H2(g)", "times": "23/6", "rev-vdW-DF2": [0.06, 0.06, 11.6, 11.6, 11.5], "r²SCAN+rVV10": [0.07, 0.07, 11.5, 11.5, 11.4], "optB88-vdW": [0.07, 0.07, 11.4, 11.4, 11.4], "RPBE": [-0.02, 0.0, 12.4, 12.2, 12.1], "log10_prefactor": 12.1}, {"step": "Ir* → Ir(s)", "reaction_energy_eV": {"rev-vdW-DF2": -0.52, "r²SCAN+rVV10": -0.51, "optB88-vdW": -0.49, "RPBE": -0.47}}]}, {"dose": "HCOOH", "sum": "CCHCHCC* + 18 HCOOH(g) + 4/3 CCHC* → 27 CO(g) + 32/3 H2(g) + 9 H2O(g)", "steps": [{"step": "CCHCHCC* → CCHCHC* + C*", "rev-vdW-DF2": [-0.04, 1.28, 0.4, 2.7, 4.4], "r²SCAN+rVV10": [-0.12, 1.35, -0.3, 2.1, 3.8], "optB88-vdW": [-0.05, 1.14, 1.9, 4.0, 5.4], "RPBE": [-0.05, 1.12, 2.1, 4.1, 5.5], "bonds_at_the_saddle": "C–C 2.39 Å", "log10_prefactor": 14.0}, {"step": "CCHCHC* → CHCHC* + C*", "rev-vdW-DF2": [-0.35, 1.17, 1.0, 3.1, 4.6], "r²SCAN+rVV10": [-0.51, 1.11, 1.6, 3.6, 5.0], "optB88-vdW": [-0.35, 1.21, 0.6, 2.8, 4.3], "RPBE": [-0.3, 1.25, 0.2, 2.4, 4.0], "bonds_at_the_saddle": "C–C 1.73 Å", "log10_prefactor": 13.4}, {"step": "HCOOH(g) → HCOOH*", "times": "18", "rev-vdW-DF2": [-1.11, 0.0, 5.1, 5.0, 5.0], "r²SCAN+rVV10": [-1.35, 0.0, 5.1, 5.0, 5.0], "optB88-vdW": [-1.12, 0.0, 5.1, 5.0, 5.0], "RPBE": [-0.47, 0.0, 5.1, 5.0, 4.9]}, {"step": "CHCHC* → CHC* + CH*", "rev-vdW-DF2": [-0.16, 1.4, -1.1, 1.4, 3.2], "r²SCAN+rVV10": [-0.22, 1.37, -0.8, 1.6, 3.4], "optB88-vdW": [-0.1, 1.43, -1.5, 1.1, 2.9], "RPBE": [-0.15, 1.45, -1.6, 1.0, 2.8], "bonds_at_the_saddle": "C–C 2.07 Å", "log10_prefactor": 13.7}, {"step": "HCOOH* → COOH* + H*", "times": "18", "rev-vdW-DF2": [-1.01, 0.1, 11.7, 11.8, 11.9], "r²SCAN+rVV10": [-1.17, 0.06, 12.1, 12.1, 12.2], "optB88-vdW": [-0.94, 0.16, 11.1, 11.3, 11.5], "RPBE": [-0.99, 0.21, 10.6, 10.9, 11.1], "bonds_at_the_saddle": "C–H 1.16 Å", "log10_prefactor": 12.7}, {"step": "CCHC* → CHC* + C*", "times": "4/3", "rev-vdW-DF2": [-0.47, 1.23, 0.7, 2.9, 4.5], "r²SCAN+rVV10": [-0.55, 1.31, -0.1, 2.2, 3.9], "optB88-vdW": [-0.41, 1.19, 1.2, 3.3, 4.8], "RPBE": [-0.46, 1.16, 1.5, 3.6, 5.0], "bonds_at_the_saddle": "C–C 2.23 Å", "log10_prefactor": 13.8}, {"step": "COOH* → CO* + OH*", "times": "18", "rev-vdW-DF2": [-1.0, 0.43, 9.3, 10.0, 10.6], "r²SCAN+rVV10": [-1.12, 0.46, 8.9, 9.7, 10.3], "optB88-vdW": [-1.03, 0.4, 9.6, 10.3, 10.8], "RPBE": [-1.04, 0.41, 9.5, 10.2, 10.7], "bonds_at_the_saddle": "C–O 1.62 Å", "log10_prefactor": 13.8}, {"step": "CHC* → CH* + C*", "times": "7/3", "rev-vdW-DF2": [0.23, 1.35, -0.8, 1.7, 3.4], "r²SCAN+rVV10": [0.16, 1.33, -0.7, 1.8, 3.5], "optB88-vdW": [0.19, 1.31, -0.4, 1.9, 3.6], "RPBE": [0.15, 1.32, -0.5, 1.9, 3.6], "bonds_at_the_saddle": "C–C 2.28 Å", "log10_prefactor": 13.5}, {"step": "CH* → C* + H*", "times": "10/3", "rev-vdW-DF2": [0.05, 0.94, 4.4, 6.0, 7.1], "r²SCAN+rVV10": [-0.08, 0.89, 4.9, 6.4, 7.4], "optB88-vdW": [0.09, 0.99, 3.9, 5.5, 6.7], "RPBE": [0.12, 0.99, 3.9, 5.5, 6.7], "bonds_at_the_saddle": "C–H 1.51 Å", "log10_prefactor": 14.2}, {"step": "2 OH* → H2O* + O*", "times": "9", "rev-vdW-DF2": [0.44, 0.77, 5.8, 7.1, 7.9], "r²SCAN+rVV10": [0.52, 0.92, 4.2, 5.7, 6.8], "optB88-vdW": [0.45, 0.79, 5.6, 6.9, 7.8], "RPBE": [0.38, 0.66, 7.0, 8.0, 8.7], "bonds_at_the_saddle": "O–H 1.16 Å, H–O 1.27 Å", "log10_prefactor": 13.8}, {"step": "H2O* → H2O(g)", "times": "9", "rev-vdW-DF2": [0.72, 0.72, 7.8, 9.0, 9.7], "r²SCAN+rVV10": [0.9, 0.9, 5.9, 7.4, 8.4], "optB88-vdW": [0.71, 0.71, 8.0, 9.1, 9.8], "RPBE": [0.29, 0.29, 12.4, 12.8, 13.0], "log10_prefactor": 15.3}, {"step": "C* + O* → CO*", "times": "9", "rev-vdW-DF2": [-0.77, 1.3, -0.9, 1.5, 3.2], "r²SCAN+rVV10": [-0.7, 1.4, -1.9, 0.7, 2.5], "optB88-vdW": [-0.83, 1.34, -1.3, 1.1, 2.9], "RPBE": [-1.08, 1.45, -2.5, 0.2, 2.1], "bonds_at_the_saddle": "C–O 1.97 Å", "log10_prefactor": 13.0}, {"step": "CO* → CO(g)", "times": "27", "rev-vdW-DF2": [2.45, 2.45, -9.7, -5.3, -2.3], "r²SCAN+rVV10": [2.71, 2.71, -12.5, -7.6, -4.2], "optB88-vdW": [2.4, 2.4, -9.1, -4.8, -1.9], "RPBE": [2.14, 2.14, -6.4, -2.6, 0.1], "log10_prefactor": 16.2}, {"step": "2 H* → H2*, with no saddle by assumption", "times": "32/3", "values": "as above"}, {"step": "H2* → H2(g)", "times": "32/3", "values": "as above"}]}]}, "competing_reactions": {"fastest_steps_of_each_reactant_and_ligand": {"Ir(CH2CHCHCH2)(Cp)*": [{"step": "Ir(CH2CHCHCH2)(Cp)* → Ir(CH2CHCHCH2)* + (Cp)*", "note": "Its top is the highest of several saddles.", "rev-vdW-DF2": [-1.84, 0.04, 12.3, 12.4, 12.5], "r²SCAN+rVV10": [-1.92, 0.05, 12.3, 12.4, 12.4], "optB88-vdW": [-1.84, 0.02, 12.6, 12.6, 12.6], "RPBE": [-2.14, 0.05, 12.2, 12.3, 12.4], "bonds_at_the_saddle": "Ir–C 2.22 Å", "log10_prefactor": 12.8}, {"step": "Ir(CH2CHCHCH2)(Cp)* → Ir(Cp)* + CH2CHCHCH2*", "rev-vdW-DF2": [-1.85, 0.16, 11.8, 12.1, 12.3], "r²SCAN+rVV10": [-1.88, 0.16, 11.9, 12.1, 12.3], "optB88-vdW": [-1.89, 0.17, 11.8, 12.0, 12.2], "RPBE": [-2.25, 0.14, 12.1, 12.3, 12.4], "bonds_at_the_saddle": "Ir–C 2.67 Å", "log10_prefactor": 13.5}, {"step": "Ir(CH2CHCHCH2)(Cp)* → Ir(CH2CHCCH2)(Cp)* + H*", "values": "as above"}, {"step": "Ir(CH2CHCHCH2)(Cp)* → Ir(CH2CHCHCH2)Cp(g)", "rev-vdW-DF2": [4.46, 4.46, -28.8, -20.4, -14.6], "r²SCAN+rVV10": [5.11, 5.11, -35.6, -26.1, -19.5], "optB88-vdW": [4.29, 4.29, -27.0, -18.9, -13.4], "RPBE": [1.84, 1.84, -0.8, 2.6, 5.0], "log10_prefactor": 18.8}], "HCOOH*": [{"step": "HCOOH* → COOH* + H*", "values": "as above"}, {"step": "HCOOH* → HCOO* + H*", "rev-vdW-DF2": [-1.2, 0.24, 11.6, 11.8, 11.9], "r²SCAN+rVV10": [-1.36, 0.28, 11.2, 11.4, 11.7], "optB88-vdW": [-1.18, 0.24, 11.6, 11.8, 12.0], "RPBE": [-1.13, 0.2, 12.0, 12.1, 12.2], "bonds_at_the_saddle": "O–H 1.57 Å", "log10_prefactor": 13.9}, {"step": "HCOOH* → HCO* + OH*", "rev-vdW-DF2": [-0.89, 0.48, 7.0, 7.8, 8.4], "r²SCAN+rVV10": [-1.03, 0.46, 7.2, 8.0, 8.5], "optB88-vdW": [-0.88, 0.47, 7.0, 7.8, 8.4], "RPBE": [-0.78, 0.7, 4.6, 5.9, 6.8], "bonds_at_the_saddle": "C–O 1.90 Å", "log10_prefactor": 12.0}, {"step": "HCOOH* → HCOOH(g)", "rev-vdW-DF2": [1.11, 1.11, 5.1, 7.1, 8.4], "r²SCAN+rVV10": [1.35, 1.35, 2.7, 5.0, 6.7], "optB88-vdW": [1.12, 1.12, 5.0, 7.0, 8.3], "RPBE": [0.47, 0.47, 12.0, 12.7, 13.1], "log10_prefactor": 16.9}], "CH2CHCHCH2*": [{"step": "CH2CHCHCH2* → CH2CHCCH2* + H*", "rev-vdW-DF2": [0.2, 0.84, 4.8, 6.2, 7.2], "r²SCAN+rVV10": [0.1, 0.78, 5.4, 6.7, 7.6], "optB88-vdW": [0.28, 0.93, 3.8, 5.4, 6.5], "RPBE": [0.36, 1.0, 3.1, 4.8, 6.0], "bonds_at_the_saddle": "C–H 1.46 Å", "log10_prefactor": 13.5}, {"step": "CH2CHCHCH2* → CH2CHCHCH2(g)", "rev-vdW-DF2": [3.38, 3.38, -17.4, -11.2, -6.9], "r²SCAN+rVV10": [3.8, 3.8, -21.8, -14.9, -10.0], "optB88-vdW": [3.26, 3.26, -16.0, -10.1, -5.9], "RPBE": [2.25, 2.25, -5.4, -1.3, 1.6], "log10_prefactor": 18.5}], "(Cp)*": [{"step": "(Cp)* → cyclo[CCHCHCHCH]* + H*", "values": "as above"}]}, "the_precursor_alone": {"about": "One dose and purge of the precursor on the clean face at 400 °C, in rev-vdW-DF2's simulation.", "gases_given_off_less_taken_up_per_nm2": {"H2(g)": 6.6, "Ir(CH2CHCHCH2)Cp(g)": -6.5, "CH2CHCHCH2(g)": 3.9, "CpH(g)": 3.1, "CH2CHCCH(g)": 2.4, "C2H2(g)": 0.042}, "left_on_each_nm2": {"CCHCHCC*": 3.1, "CCHC*": 0.9}, "doubt": "For its gases to leave at 400 °C, the model's crowding has to weaken their binding: CH2CHCCH's by at least 1.4 eV. On a real face they may stay, or react in another way.", "one_of_its_routes": "Ir(CH2CHCHCH2)Cp(g) → Ir(s) + 3/4 CpH(g) + CH2CHCHCH2(g) + 1/4 CCHCHCC*", "steps": [{"step": "Ir(CH2CHCHCH2)Cp(g) → Ir(CH2CHCHCH2)(Cp)*", "values": "as above"}, {"step": "Ir(CH2CHCHCH2)(Cp)* → Ir(Cp)* + CH2CHCHCH2*", "values": "as above"}, {"step": "Ir(Cp)* → Ir* + (Cp)*", "values": "as above"}, {"step": "(Cp)* → cyclo[CCHCHCHCH]* + H*", "times": "1/4", "values": "as above"}, {"step": "cyclo[CCHCHCHCH]* → CHCHCHCHC*", "times": "1/4", "values": "as above"}, {"step": "CHCHCHCHC* → CCHCHCHC* + H*", "times": "1/4", "values": "as above"}, {"step": "CCHCHCHC* → CCHCHCC* + H*", "times": "1/4", "values": "as above"}, {"step": "(Cp)* + H* → CpH*", "times": "3/4", "rev-vdW-DF2": [0.3, 1.01, 2.0, 3.9, 5.3], "r²SCAN+rVV10": [0.38, 1.07, 1.4, 3.4, 4.8], "optB88-vdW": [0.21, 1.03, 1.8, 3.7, 5.1], "RPBE": [0.13, 1.02, 1.8, 3.8, 5.1], "bonds_at_the_saddle": "C–H 1.46 Å", "log10_prefactor": 12.8}, {"step": "CpH* → CpH(g)", "times": "3/4", "rev-vdW-DF2": [3.32, 3.32, -16.3, -10.3, -6.2], "r²SCAN+rVV10": [3.75, 3.75, -21.0, -14.2, -9.4], "optB88-vdW": [3.2, 3.2, -15.1, -9.3, -5.3], "RPBE": [2.1, 2.1, -3.4, 0.4, 3.0], "log10_prefactor": 18.9}, {"step": "CH2CHCHCH2* → CH2CHCHCH2(g)", "values": "as above"}, {"step": "Ir* → Ir(s)", "values": "as above"}]}, "by_thermodynamics": {"about": "Each reactant's most favourable overall reaction by itself or with the film, whatever its rate, among the calculated solids and this network's gases, by rev-vdW-DF2's free energy at 300 °C.", "Ir(CH2CHCHCH2)Cp": {"reaction": "Ir(CH2CHCHCH2)Cp(g) → Ir(s) + 25/4 C(s) + 11/4 CH4(g)", "electronic energy, and free energy at 200, 300 and 400 °C with each gas at 1 bar, in eV": {"rev-vdW-DF2": [-5.25, -6.23, -6.42, -6.59], "r²SCAN+rVV10": [-5.4, -6.39, -6.57, -6.75], "optB88-vdW": [-5.38, -6.36, -6.55, -6.72], "RPBE": [-4.21, -5.2, -5.38, -5.56]}, "agreement": "The functionals agree on the sign at 300 °C, where they differ by up to 1.19 eV, or 19% of its mean size."}, "HCOOH": {"reaction": "HCOOH(g) → 3/4 CO2(g) + 1/4 CH4(g) + 1/2 H2O(g)", "electronic energy, and free energy at 200, 300 and 400 °C with each gas at 1 bar, in eV": {"rev-vdW-DF2": [-0.48, -0.78, -0.84, -0.9], "r²SCAN+rVV10": [-0.51, -0.81, -0.87, -0.93], "optB88-vdW": [-0.5, -0.8, -0.86, -0.92], "RPBE": [-0.62, -0.92, -0.98, -1.04]}, "agreement": "The functionals agree on the sign at 300 °C, where they differ by up to 0.14 eV, or 16% of its mean size."}}, "decomposition_in_the_gas": {"method": "Single points in Gaussian bases in our DFT code, on PBE0-D3(BJ) structures, for the single steps that a search with the learned potential OrbMol-v2 found likeliest. Saddles have transition-state theory's rates, and bonds that break without one a ceiling, from rejoining at every collision. The rates are for 10 Pa of the vapour in 100 Pa of N2, and are forward ones alone, so less is lost where the products rejoin. Surfaces, chains and routes of several steps aren't counted, and can be far faster. Against 5 measured rates of silanes' and aluminium alkyls' eliminations at high pressure, the rates were off by a mean factor of 18.1 in ωB97M-V, 19.8 in PBE0-D3(BJ) and 86.0 in r²SCAN-D4. As free-energy barriers, in ωB97M-V, 8 differences between them of over 0.2 eV (0.68 on average) were 29% off, and 100% had the right sign. So ωB97M-V missed our pass mark (tenfold, with differences under 50% off and 85% right in sign). No transition metal's rate was checked, nor the slowing at low pressure. These rates aren't in the simulation.", "Ir(CH2CHCHCH2)Cp": {"fastest_at_400_°C": "Ir(CH2CHCHCH2)Cp → IrCp + CH2CHCHCH2", "log10 of a ceiling on the calculated channels' forward rate per second at 200, 300 and 400 °C": {"ωB97M-V": [-28.4, -20.1, -14.1], "PBE0-D3(BJ)": [-26.9, -19.2, -13.7], "r²SCAN-D4": [-26.0, -18.4, -13.0], "ωB97M(2)": [-28.5, -20.4, -14.8], "CCSD(T)": [-28.2, -20.2, -14.5]}}, "HCOOH": {"fastest_at_400_°C": "HCOOH → H2O + CO", "log10 of the calculated channels' forward rate per second at 200, 300 and 400 °C": {"ωB97M-V": [-18.4, -13.1, -9.4], "PBE0-D3(BJ)": [-18.0, -12.8, -9.1], "r²SCAN-D4": [-16.7, -11.7, -8.2], "ωB97M(2)": [-18.3, -13.0, -9.3], "CCSD(T)": [-18.4, -13.1, -9.3]}}}}, "simulated_growth": {"about": "Simulated every 25 °C. Growth is the metal's atoms a nm² in the last cycle, and counts from 0.15. It's unlimited, as in chemical vapour deposition, if it's over 30 or if a dose of the precursor by itself still deposits over a quarter as much after 200 to 1,900 s of it, on the shared steps, which lack any traps or routes that this cycle's add. That deposit may then still be changing, by tenfold or more. What one reactant deposits otherwise is named at about that share, and etching is a net loss of the metal. Such rates assume an endless supply of gas. Self-limited growth needn't be saturated, since the cycle may clear the residues that stop a reactant by itself. A window is where growth is self-limited, the metal's share of the deposit is within 9 at.% of the film's, the precursor doesn't go on depositing with its residues, and no foreign solid is named. One is named only if it's favoured at the end of every dose (in unlimited growth, of the precursor's), among the elements and the incomplete set of compounds, nearly all binary, that were calculated. The face also has to hold over one atom a nm² of each of its foreign elements, even if only in whole ligands, so a solid may be favoured within a window too. Of several, the one that gains most for each of its atoms is named, though another may be more stable. Where the cycles swing, and no solid passes that test in all of them, one that passes it in over half of them is named. All four functionals put every checked deposition from a halide, a carbonyl or RuO4 too far uphill, by about half of its enthalpy's mean size, so a lack of growth, or etching, may be false even where they agree.", "doubt": "In the model all sites are alike, and each fragment and top has the best place that was found, so on this face every site can act as the step's edge, and the terraces have no paths of their own. As the precursor lands, a ligand already lets go of much of its hold on the metal, so its binding includes that, and its first barriers aren't those of the whole molecule. Whether a search finds such a form is partly chance, and can make similar precursors' binding differ by over 2 eV. The precursor's carbon has no sink in the model's main runs, so any that stays shuts the face, and limits the growth by assumption. A lack of deposition by the precursor alone, or a window's upper end, is therefore no sign that it's stable. In the other limit, if its carbon can also become graphite with no barrier, which may be too easy, the precursor alone first goes on depositing at 375 °C in rev-vdW-DF2. Only bare C atoms and chains become graphite, so any other fragments can jam the face, and delay that by over 100 K. At 375 to 400 and 450 °C in rev-vdW-DF2; 475 °C in r²SCAN+rVV10; 400 and 475 °C in optB88-vdW the cycles don't settle, but swing, and their mean is given. Such swings need the model's uniform layer, and may not be real.", "rev-vdW-DF2": {"outcomes": {"50 to 150 °C": "no growth of Ir, with solid C favoured", "175 °C": "self-limited growth, with solid C favoured", "200 to 375 °C": "no growth of Ir, with solid C favoured", "400 to 425 °C": "self-limited growth, with solid C favoured", "450 to 650 °C": "self-limited growth"}, "°C": [100, 150, 200, 250, 300, 350, 400], "Ir in a cycle": [0, 0.046, 0.037, 0, 0, 0, 0.29], "Ir from the precursor alone, with no sink for its carbon": [0, 0.012, 0.007, 0, 0, 0, 0], "Ir from the precursor alone, if its residues can form solids, and its carbon graphite, with no barrier": [0, 0.012, 0.0073, 0, 0.016, 0.016, 7.2], "still_changing_in_the_last_cycle": "175 to 200 °C", "earlier_cycles_that_did_grow_where_the_last_doesn't,_if_ten_or_more": {"200 °C": 61, "225 °C": 11}, "where_the_layer_swings_from_cycle_to_cycle_so_that_the_last_ones'_mean_is_given": "375 to 450 °C", "C left in broken ligands by its first dose": [8.6, 8.6, 8.9, 16, 18, 18, 18], "at_150_°C_where_the_cycles_give_no_growth": {"left_on_each_nm2": {"H*": 5.4, "O*": 2.6, "Ir(cyclo[CCHCHCHCH])(CH2CHCHCH2)*": 1.5, "CCHCHCC*": 0.23}, "most_limiting_step": "Ir(CH2CHCHCH2)(Cp)* → Ir(Cp)* + CH2CHCHCH2*, in the dose and purge of Ir(CH2CHCHCH2)Cp. Its barrier on the bare face is 0.16 eV. Made ten times faster both ways, it raises the growth a few cycles later from 0.046 to 0.34, the most of 19 tried that pile up no residue. Over the last 20 of 200 more cycles the mean growth is 0.23 with that haste, and 0.042 without."}}, "r²SCAN+rVV10": {"outcomes": {"50 to 375 °C": "no growth of Ir, with solid C favoured", "400 to 450 °C": "self-limited growth, with solid C favoured", "475 to 650 °C": "self-limited growth"}, "°C": [100, 150, 200, 250, 300, 350, 400], "Ir in a cycle": [0, 0.023, 0, 0, 0, 0, 0.47], "Ir from the precursor alone, with no sink for its carbon": [0, 0, 0.014, 0, 0, 0, 0], "Ir from the precursor alone, if its residues can form solids, and its carbon graphite, with no barrier": [0, 0, 0.015, 0, 0, 0.023, 5.1], "still_changing_in_the_last_cycle": "175 to 200 °C", "earlier_cycles_that_did_grow_where_the_last_doesn't,_if_ten_or_more": {"200 °C": 10, "225 °C": 10}, "where_the_layer_swings_from_cycle_to_cycle_so_that_the_last_ones'_mean_is_given": "450 to 475 °C", "C left in broken ligands by its first dose": [9.6, 9.7, 11, 14, 18, 18, 18], "at_375_°C_where_the_cycles_give_no_growth": {"left_on_each_nm2": {"CCHC*": 5.2, "O*": 2.6, "CHCHC*": 0.32, "H*": 0.15}, "most_limiting_step": "CCHC* → CHC* + C*, in the dose and purge of HCOOH. Its barrier on the bare face is 1.31 eV. Made ten times faster both ways, it raises the growth a few cycles later from 0.0045 to 0.36, the most of 25 tried that pile up no residue. Over the last 20 of 200 more cycles the mean growth is 0.36 with that haste, and 0.0044 without."}}, "optB88-vdW": {"outcomes": {"50 to 125 °C": "no growth of Ir, with solid C favoured", "150 to 200 °C": "self-limited growth, with solid C favoured", "225 to 400 °C": "no growth of Ir, with solid C favoured", "425 to 450 °C": "self-limited growth, with solid C favoured", "475 to 600 °C": "self-limited growth", "625 to 650 °C": "unlimited growth, with solid C favoured"}, "°C": [100, 150, 200, 250, 300, 350, 400], "Ir in a cycle": [0.024, 0.68, 0.18, 0.0054, 0, 0, 0.093], "Ir from the precursor alone, with no sink for its carbon": [0, 0.029, 0.0081, 0, 0, 0, 0], "Ir from the precursor alone, if its residues can form solids, and its carbon graphite, with no barrier": [0, 0.029, 0.0088, 0.025, 0, 22, 16], "still_changing_in_the_last_cycle": "175 to 225 °C", "earlier_cycles_that_did_grow_where_the_last_doesn't,_if_ten_or_more": {"225 °C": 17, "250 °C": 39}, "where_the_layer_swings_from_cycle_to_cycle_so_that_the_last_ones'_mean_is_given": "400 to 475 °C", "C left in broken ligands by its first dose": [8.3, 8.3, 8.7, 16, 18, 18, 18], "at_125_°C_where_the_cycles_give_no_growth": {"left_on_each_nm2": {"H*": 5.4, "O*": 2.8, "Ir(cyclo[CCHCHCHCH])(CH2CHCHCH2)*": 1.7}, "most_limiting_step": "Ir(CH2CHCHCH2)(Cp)* → Ir(Cp)* + CH2CHCHCH2*, in the dose and purge of Ir(CH2CHCHCH2)Cp. Its barrier on the bare face is 0.17 eV. Made ten times faster both ways, it raises the growth a few cycles later from 0.14 to 0.57, the most of 15 tried that pile up no residue. Over the last 20 of 200 more cycles the mean growth is 0.43 with that haste, and 0.14 without."}}, "RPBE": {"outcomes": {"50 to 475 °C": "no growth of Ir, with solid C favoured", "500 to 650 °C": "self-limited growth, with solid C favoured"}, "°C": [100, 150, 200, 250, 300, 350, 400], "Ir in a cycle": [0, 0, 0, 0, 0, 0, 0.017], "Ir from the precursor alone, with no sink for its carbon": [0, 0.027, 0, 0, 0, 0, 0], "Ir from the precursor alone, if its residues can form solids, and its carbon graphite, with no barrier": [0, 0.027, 0, 0, 7.6, 8.9, 18], "earlier_cycles_that_did_grow_where_the_last_doesn't,_if_ten_or_more": {"100 °C": 10, "125 °C": 35, "150 °C": 34, "175 °C": 21}, "where_the_layer_swings_from_cycle_to_cycle_so_that_the_last_ones'_mean_is_given": "425 to 500 °C", "C left in broken ligands by its first dose": [2.6, 3.1, 7.5, 13, 14, 16, 16], "at_400_°C_where_the_cycles_give_no_growth": {"left_on_each_nm2": {"CCHC*": 4.8, "C2*": 0.73}, "most_limiting_step": "C2H2* → C2H2(g), in the dose and purge of HCOOH. Its barrier on the bare face is 2.56 eV. Made ten times faster both ways, it raises the growth a few cycles later from 0.017 to 0.13, the most of 26 tried that pile up no residue. Over the last 20 of 200 more cycles the mean growth is 0.13 with that haste, and 0.017 without."}}, "rev-vdW-DF2, if every adsorbate crowds every other": {"50 to 625 °C": "no growth of Ir, with solid C favoured", "650 °C": "unlimited growth, with solid C favoured"}}, "one_simulated_cycle": {"about": "The mean of the last 50 of the 100 cycles, which swing, of rev-vdW-DF2's simulation at 400 °C, on each nm². Only the largest amounts are given.", "doses": [{"dose": "Ir(CH2CHCHCH2)Cp", "gases_given_off_less_taken_up": {"H2(g)": 0.33, "Ir(CH2CHCHCH2)Cp(g)": -0.29, "CH2CHCCH(g)": 0.14, "CH2CHCHCH2(g)": 0.13, "CpH(g)": 0.09, "C2H2(g)": 0.053}, "left_after_its_purge": {"CCHC*": 4.8, "CCHCHCC*": 0.53}}, {"dose": "HCOOH", "gases_given_off_less_taken_up": {"HCOOH(g)": -520, "H2(g)": 300, "CO2(g)": 300, "CO(g)": 220, "H2O(g)": 220, "C2H2(g)": 0.024}, "left_after_its_purge": {"CCHC*": 4.4, "CCHCHCC*": 0.42, "C2*": 0.28}}]}, "simulated_window_up_to_400_°C": {"rev-vdW-DF2": "none", "r²SCAN+rVV10": "none", "optB88-vdW": "none", "RPBE": "none", "agreement": "No functional has one.", "rev-vdW-DF2, if every adsorbate crowds every other": "none", "self-limited growth, without the window's other conditions": {"rev-vdW-DF2": "175 and 400 °C", "r²SCAN+rVV10": "400 °C", "optB88-vdW": "150 to 200 °C", "RPBE": "none"}}}